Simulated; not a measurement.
{"formula": "Tb3Co3Ga", "space_group": "Cmcm", "property": "Bader charges", "method": {"name": "r²SCAN, with Bader's analysis of the density", "program": "our DFT code", "known_error": "In our tests on ten compounds of lanthanides with 4f in the core, our DFT code's charge on the lanthanide was 0.03 to 0.08 e higher than VASP's, and no other element's differed by more."}, "notes": ["Sites are numbered by element in the order of the structure's list, and are given only where an element's atoms differ by 0.05 e or more.", "A Bader charge is not an oxidation state: in a salt it's usually smaller, and in an alloy it also counts how the atoms share the space.", "Our own script averages the atoms' charges, and gives any maximum of the density on a bond between two like atoms of a non-metal or metalloid to those atoms.", "Electrons between the atoms, as in an electride, count as an atom's unless the density has a maximum there.", "The remaining notes are on the crystal's structure and ground state.", "Tb is calculated as trivalent, with its 4f electrons held in the core, so their moment and levels are left out. Its PAW file is pslibrary's, regenerated with an added f projector that was set by agreement with VASP.", "r²SCAN puts the magnetic metals Cr, Fe and Co too low in energy beside many of their compounds, so one that has been made can seem unstable, most of all where that element is among its competing phases.", "r²SCAN can give a metal moments that are too large, or that the real one lacks, and can choose the wrong order."], "caution": "The crystal's structure or ground state is in some doubt; see the notes after the results.", "values": {"mean_charges_e": {"Tb": 1.3, "Co": -1.07, "Ga": -0.69}, "charges_of_unlike_sites_e": {"Co1": -1.35, "Co2": -0.93}, "mean_basin_volumes_Å3": {"Tb": 18.7, "Co": 19.3, "Ga": 20.3}}, "structure": {"cell": {"a": 4.237, "b": 10.09, "c": 12.566}, "sites": [["Tb", "4c", 0, -0.0144, 0.25], ["Tb", "8f", 0, 0.2738, 0.1058], ["Co", "4c", 0, 0.6708, 0.25], ["Co", "8f", 0, 0.4323, 0.5866], ["Ga", "4a", 0, 0, 0]], "relaxed_in": "r²SCAN", "starting_structure": "a calculated one from the Materials Project"}, "ground_state": {"method": "r²SCAN", "program": "our DFT code", "energy_above_hull_meV_per_atom": 54, "magnetic_order_without_4f_moments": "ferromagnetic", "kind_of_order_is_decided_in_this_method": false}, "notes_on_the_results": {"notes": ["The remaining notes are on the crystal's structure and ground state.", "The magnetic order is undecided, since the lowest states are too close to rank with confidence."]}, "run_times": {"this_property": ["Our DFT code, r²SCAN single point with Bader charges (14 atoms, 324 k-points, spin-polarised): 61 s on 16 vCPUs (AMD EPYC)."]}}